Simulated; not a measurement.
{"formula": "PmBN2", "space_group": "R-3c", "property": "refractive index and optical absorption", "method": {"name": "r²SCAN by independent particles, moved to HSE06's gap, without excitons, local fields, phonons or spin–orbit coupling", "program": "our DFT code", "known_error": "We have no test with 4f electrons held in the core, and in our tests on 54 other crystals with direct gaps over 1.2 eV, it missed the refractive index measured below the gap by 3% on average."}, "notes": ["The 4f electrons of Pm are held in the core, so every transition from or to them is missing, and the real crystal can absorb light below these onsets.", "The onsets share the error of HSE06's gap. In our tests on six semiconductors with 4f electrons in the core, HSE06's gap was narrower than the measured one, mostly an edge of absorption, by 0.35 eV on average and by up to 0.6.", "The remaining notes are on the crystal's structure and ground state.", "Pm is calculated as trivalent, with its 4f electrons held in the core, so their moment and levels are left out. Its PAW file is pslibrary's, regenerated with an added f projector that was set by agreement with VASP.", "The gap in r²SCAN is usually too narrow, but the 4f levels that are left out, above all Pr's and Tb's, can really lie inside a wide gap, and make the real one narrower still."], "caution": "The crystal's structure or ground state is in some doubt; see the notes after the results.", "values": {"refractive_index_at_long_wavelengths": 2.38, "electronic_permittivity": 5.66, "refractive_index_at_589_nm": 2.47, "refractive_index_at_589_nm_by_polarisation": {"across c": 2.5, "along c": 2.41}, "birefringence_at_long_wavelengths": 0.083, "birefringence_at_589_nm": 0.088, "abbe_number": 20, "onset_of_direct_absorption_at_1_per_μm_eV": 3.48, "onset_above_band_gap_eV": 0.21, "onset_of_direct_absorption_at_10_per_μm_eV": 4.27, "direct_absorption_at_589_nm_per_μm": 0, "efficiency_of_an_ideal_solar_cell_0.5_μm_thick_by_direct_absorption_percent": 1.4}, "structure": {"cell": {"a": 12.063, "c": 6.877}, "sites": [["Pm", "18e", 0.4545, 0, 0.25], ["B", "18e", 0.1198, 0, 0.25], ["N", "18e", 0.2419, 0, 0.25], ["N", "18e", 0.8771, 0, 0.25]], "relaxed_in": "r²SCAN", "starting_structure": "a guess, made by putting other elements into another crystal's structure, and relaxing or resizing it with learned potentials"}, "ground_state": {"method": "r²SCAN", "program": "our DFT code", "energy_above_hull_meV_per_atom": 0, "magnetic_order_without_4f_moments": "none"}, "notes_on_the_results": {"notes": ["Every transition is moved up by 0.65 eV, which makes the least direct gap 3.28 eV, as in HSE06. That is also its band gap.", "The transition across r²SCAN's least direct gap, at Γ, is forbidden or nearly so: its Kane energy 2|p|²/m is under 0.01 eV. The first transition at that point whose mean Kane energy is 1 eV or more lies 1.14 eV higher.", "The polarisations' onsets lie close together: their spread, from where one reaches 1 per μm to where all do, is 0.03 eV.", "Up to 10 eV, the mean ε₂, smoothed by 0.1 eV, has peaks of 7.0 at 5.6 eV, 6.8 at 6.8 eV and 6.9 at 8.3 eV.", "The remaining notes are on the crystal's structure and ground state.", "Learned potentials relaxed some other structures of this formula and put them higher, and DFT didn't calculate them, so one may still be lower."]}, "run_times": {"this_property": ["Our DFT code, HSE06 single point with band energies (24 atoms, 32 k-points, bands at 1 k-point): 83 s on 16 vCPUs (Intel Xeon).", "Our DFT code, r²SCAN single point with independent-particle optics (24 atoms, 4×4×4 k-mesh, 168 bands, k·p interpolation between the k-points): 88 s on 4 vCPUs (Intel Xeon).", "Our DFT code, r²SCAN single point with independent-particle optics (24 atoms, 4×4×4 k-mesh, 1 k-point for the optics, 66 empty bands): 25 s on 4 vCPUs (Intel Xeon).", "Together these used 30 vCPU-minutes."]}}